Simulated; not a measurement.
{"formula": "AgIrF7", "space_group": "Pnma", "property": "Mössbauer parameters", "of": {"nucleus": "193Ir"}, "method": {"name": "r²SCAN", "program": "dft", "known_error": "These runs use the DFT code's usual PAW data, as the ground state did."}, "notes": ["The hyperfine field rests on the calculated magnetic order, leaves out its orbital and dipolar parts, which can be as large, and isn't given as a value. It has hardly been tested at this nucleus, and may be several times off.", "Spin–orbit coupling is left out, which can move the gradients at and beside Ir. In our tests it moved some heavy elements' by next to nothing, and Bi's in Bi₂Se₃ by over half.", "The gradients are those of the magnetic state, whose order, uneven filling of the orbitals or slight distortion can give a site a gradient or an asymmetry that the structure's symmetry forbids.", "The gradient at Ir depends on how its open d shell is filled, which spin–orbit coupling, left out here, can change. In our tests on four salts of Fe with nearly degenerate d orbitals, the splittings were mostly 1.6 to 3 times too large.", "The remaining notes are on the crystal's structure and ground state.", "The ground state's band edges weren't searched for again with spin–orbit coupling, so its gap with that may be too wide. The ground state's two gaps alone don't show whether spin–orbit coupling has inverted the bands.", "The magnetic orders were compared without spin–orbit coupling, which is strong on Ir, and can change which is lowest.", "r²SCAN can choose the wrong magnetic order, or give one to a crystal that really has none."], "caution": "The crystal's structure or ground state is in some doubt; see the notes after the results.", "values": {"sites": {"Ir": {"isomer_shift_mm_per_s": -0.24, "quadrupole_splitting_mm_per_s": 4.2, "Vzz_1e21_V_per_m2": 27.2, "asymmetry": 0.02, "Vzz_axis": "towards a neighbouring F", "contact_hyperfine_field_T": null}}}, "structure": {"cell": {"a": 7.891, "b": 7.078, "c": 10.386}, "sites": [["Ag", "4c", 0.1495, 0.25, 0.245], ["Ir", "4c", 0.3057, 0.25, 0.5587], ["F", "4c", 0.0208, 0.25, 0.0154], ["F", "4c", 0.0946, 0.25, 0.6318], ["F", "4c", 0.401, 0.25, 0.2039], ["F", "8d", 0.1189, 0.5657, 0.1793], ["F", "8d", 0.2352, 0.0674, 0.4365]], "relaxed_in": "r²SCAN", "starting_structure": "a measured one from the Crystallography Open Database"}, "ground_state": {"method": "r²SCAN", "program": "dft", "energy_above_hull_meV_per_atom": 7, "magnetic_order": "antiferromagnetic"}, "notes_on_the_results": {"notes": ["The parameters are for atoms at rest. Velocities are for the γ ray of 73 keV. The splitting has the sign of eQVzz, for the ground level's tabulated quadrupole moment Q of +751 mb (Stone, IAEA, INDC(NDS)-0833, 2021).", "At Ir the calculation gives a contact hyperfine field of size 86.4 T.", "By Löwdin's projections in the DFT code, Ir's d orbitals hold 6.35 electrons, and dxy + dx²−y² − (dxz + dyz)/2 − dz² is +0.48, with z along the axis of Vzz. These counts move charge from anions to cations, so they compare only between sites with like neighbours, and to about 0.03 electron. A positive imbalance makes Vzz more positive, but uneven p orbitals, which aren't counted, often outweigh it.", "The isomer shift is against Ir metal, from the density at the nucleus by a straight line that is fitted to the measured shifts of 7 sites. So few sites make the known error itself unsure, and five of them are complex ions, which we calculated in salts of our own choice.", "The remaining notes are on the crystal's structure and ground state.", "Without a U, the gap in r²SCAN of a compound with moments on an open d shell can be several times too narrow."]}, "run_times": {"this_property": ["r²SCAN single point with electric field gradients (36 atoms, 72 k-points, spin-polarised): 78 s on 16 vCPUs (Intel Xeon).", "r²SCAN single point (36 atoms, 72 k-points, spin-polarised): 2.1 min on 16 vCPUs (AMD EPYC).", "Together these used 55 vCPU-minutes."]}}